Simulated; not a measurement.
{"formula": "BiAs3S6", "space_group": "P2_1/m", "property": "Bader charges", "method": {"name": "r²SCAN+rVV10, with Bader's analysis of the density", "program": "our DFT code", "known_error": "In our tests on over 100 crystals, our DFT code's and VASP's mean charges of an element differed by 0.01 e in the median, and by about 0.3 e at most, in perchlorates, where our DFT code's match a calculation with all the electrons."}, "notes": ["Sites are numbered by element in the order of the structure's list, and are given only where an element's atoms differ by 0.05 e or more.", "A Bader charge is not an oxidation state: in a salt it's usually smaller, and in an alloy it also counts how the atoms share the space.", "Our own script averages the atoms' charges, and gives any maximum of the density on a bond between two like atoms of a non-metal or metalloid to those atoms.", "The values leave out spin–orbit coupling."], "caution": "The crystal's structure or ground state is in some doubt; see the notes after the results.", "values": {"mean_charges_e": {"Bi": 1.36, "As": 0.91, "S": -0.68}, "charges_of_unlike_sites_e": {"As1": 0.94, "As2": 0.91, "As3": 0.88, "S1": -0.57, "S2": -0.64, "S3": -0.61, "S4": -0.75, "S5": -0.68, "S6": -0.84}, "mean_basin_volumes_Å3": {"Bi": 21.3, "As": 17.2, "S": 25.7}}, "structure": {"cell": {"a": 11.305, "b": 3.684, "c": 11.521, "beta": 108.84}, "sites": [["Bi", "2e", 0.1751, 0.25, 0.0098], ["As", "2e", 0.3634, 0.25, 0.4468], ["As", "2e", 0.6052, 0.25, 0.1347], ["As", "2e", 0.9177, 0.25, 0.6611], ["S", "2e", 0.1402, 0.25, 0.4805], ["S", "2e", 0.2471, 0.25, 0.8016], ["S", "2e", 0.5612, 0.25, 0.4012], ["S", "2e", 0.603, 0.25, 0.9392], ["S", "2e", 0.7458, 0.25, 0.7227], ["S", "2e", 0.9775, 0.25, 0.1246]], "relaxed_in": "r²SCAN+rVV10", "starting_structure": "a calculated one from the Alexandria database"}, "ground_state": {"method": "r²SCAN+rVV10", "program": "our DFT code", "energy_above_hull_meV_per_atom": 59, "magnetic_order": "none"}, "notes_on_the_results": {"notes": ["The remaining notes are on the crystal's structure and ground state.", "Spin–orbit coupling narrows the gap in r²SCAN+rVV10 little, if at all. In our tests on such compounds of Pb, Bi or Po, that gap was typically 20 to 30% narrower than HSE06's, which may itself be too wide."]}, "run_times": {"this_property": ["Our DFT code, r²SCAN+rVV10 single point with Bader charges (20 atoms, 90 k-points): 17 s on 16 vCPUs (AMD EPYC)."]}}